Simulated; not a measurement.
{"formula": "CoRuIr", "space_group": "Cmcm", "property": "Mössbauer parameters", "of": {"nucleus": "193Ir"}, "method": {"name": "r²SCAN", "program": "dft", "known_error": "These runs use the DFT code's usual PAW data, as the ground state did."}, "notes": ["The hyperfine field rests on the calculated magnetic order, leaves out its orbital and dipolar parts, which can be as large, and isn't given as a value. It has hardly been tested at this nucleus, and may be several times off.", "Spin–orbit coupling is left out, which can move the gradients at and beside Ir. In our tests it moved some heavy elements' by next to nothing, and Bi's in Bi₂Se₃ by over half.", "The gradients are those of the magnetic state, whose order, uneven filling of the orbitals or slight distortion can give a site a gradient or an asymmetry that the structure's symmetry forbids.", "The remaining notes are on the crystal's structure and ground state.", "r²SCAN puts the magnetic metals Cr, Fe and Co too low in energy beside many of their compounds, so one that has been made can seem unstable, most of all where that element is among its competing phases.", "r²SCAN can give a metal moments that are too large, or that the real one lacks, and can choose the wrong order."], "values": {"sites": {"Ir": {"isomer_shift_mm_per_s": 1.04, "quadrupole_splitting_mm_per_s": 0.4, "Vzz_1e21_V_per_m2": 2.58, "asymmetry": 0.26, "Vzz_axis": "along b", "contact_hyperfine_field_T": null}}}, "structure": {"cell": {"a": 2.677, "b": 13.66, "c": 4.261}, "sites": [["Co", "4c", 0, 0.2232, 0.25], ["Ru", "4c", 0, 0.5587, 0.25], ["Ir", "4c", 0, 0.8846, 0.25]], "relaxed_in": "r²SCAN", "starting_structure": "a calculated one from the Alexandria database"}, "ground_state": {"method": "r²SCAN", "program": "dft", "energy_above_hull_meV_per_atom": 86, "magnetic_order": "antiferromagnetic"}, "notes_on_the_results": {"notes": ["The parameters are for atoms at rest. Velocities are for the γ ray of 73 keV. The splitting has the sign of eQVzz, for the ground level's tabulated quadrupole moment Q of +751 mb (Stone, IAEA, INDC(NDS)-0833, 2021).", "At Ir, a coarser mesh of k-points changes the quadrupole splitting by 0.04 mm/s.", "At Ir the calculation gives a contact hyperfine field of size 12.9 T.", "By Löwdin's projections in the DFT code, Ir's d orbitals hold 7.88 electrons, and dxy + dx²−y² − (dxz + dyz)/2 − dz² is −0.09, with z along the axis of Vzz. These counts move charge from anions to cations, so they compare only between sites with like neighbours, and to about 0.03 electron. A positive imbalance makes Vzz more positive, but uneven p orbitals, which aren't counted, often outweigh it.", "The isomer shift is against Ir metal, from the density at the nucleus by a straight line that is fitted to the measured shifts of 7 sites. So few sites make the known error itself unsure, and five of them are complex ions, which we calculated in salts of our own choice."]}, "run_times": {"this_property": ["r²SCAN single point with electric field gradients (12 atoms, 1,188 k-points, spin-polarised): 47 s on 16 vCPUs (Intel Xeon).", "r²SCAN single point with electric field gradients on a coarser k-mesh as a check (12 atoms, 594 k-points, spin-polarised): 2.7 min on 4 vCPUs (Intel Xeon).", "r²SCAN single point (12 atoms, 560 k-points, spin-polarised): 59 s on 16 vCPUs (Intel Xeon).", "Together these used 39 vCPU-minutes."]}}